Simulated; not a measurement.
{"formula": "AgTaMoO6", "space_group": "P-31c", "property": "Bader charges", "method": {"name": "r²SCAN, with Bader's analysis of the density", "program": "our DFT code", "known_error": "In our tests on over 100 crystals, our DFT code's and VASP's mean charges of an element differed by 0.01 e in the median, and by about 0.3 e at most, in perchlorates, where our DFT code's match a calculation with all the electrons."}, "notes": ["A Bader charge is not an oxidation state: in a salt it's usually smaller, and in an alloy it also counts how the atoms share the space.", "Our own script averages the atoms' charges, and gives any maximum of the density on a bond between two like atoms of a non-metal or metalloid to those atoms.", "The values leave out spin–orbit coupling.", "The remaining notes are on the crystal's structure and ground state.", "r²SCAN puts Cu's and Ag's filled d levels too high, so such a compound's gap is typically 0.8 to 1.5 eV too narrow, and can close."], "values": {"mean_charges_e": {"Ag": 0.87, "Ta": 2.99, "Mo": 2.82, "O": -1.11}, "mean_basin_volumes_Å3": {"Ag": 17.7, "Ta": 9.1, "Mo": 8.6, "O": 13.6}}, "structure": {"cell": {"a": 5.22, "c": 9.904}, "sites": [["Ag", "2b", 0, 0, 0], ["Ta", "2c", "1/3", "2/3", 0.25], ["Mo", "2d", "2/3", "1/3", 0.25], ["O", "12i", 0.0088, 0.3844, 0.6415]], "relaxed_in": "r²SCAN", "starting_structure": "a calculated one from the Alexandria database"}, "ground_state": {"method": "r²SCAN", "program": "our DFT code", "energy_above_hull_meV_per_atom": 95, "magnetic_order": "none"}, "run_times": {"this_property": ["Our DFT code, r²SCAN single point with Bader charges (18 atoms, 196 k-points): 18 s on 4 vCPUs (AMD EPYC)."]}}